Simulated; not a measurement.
{"material": "amorphous SiO₂/largely crystalline HfO₂ with an oxide layer of 50% Nd and 50% Sc, at 3.6×10¹⁴ cations/cm²", "family": "thinner and thicker dipole layers between amorphous silica and largely crystalline hafnia", "design": {"dopant": "Sc", "codopant": "Nd", "share": 50, "cations": 4}, "added_cations_1e14_per_cm2": {"Nd": 1.81, "Sc": 1.81}, "method": "Learned potentials made this structure. NEP89 quenched the two films, and PET-MAD relaxed them, and then, with every mass set to 25 u, melted the middle of the stack at 5000 K, held it at 3200 K for 4.5 ps, cooled it to 1400 K in 9 ps and then to 100 K, and relaxed it. r²SCAN in our DFT code at 500 eV (PAW, Γ point, dipole correction) then relaxed it for up to 12 steps, towards 0.12 eV/Å. Atoms tagged 0 stayed where the potentials put them, and those tagged 2 moved as one body. The undoped stacks' and crystalline oxides' values were calculated beforehand in our DFT code, with the same PAW files. A threshold shift is the vacuum step of a blank, which is the same stack with a layer of HfO₂, less this stack's. The learned potential is poor for open 4f shells, so it melted La in place of Nd, and only the DFT relaxation tells the two apart. There Nd is trivalent, with its 4f electrons held in the core, so their levels are left out of the gap. The blank's layer has as many cations as this one. What HSE06 adds to the blank is taken from a blank with eight. No cell was tested for whether bonds still join the silica to the hafnia.", "check_against_measurements": "At this dose the method failed its check. With La, Al and Y, mean shifts from the blank were 0.165 V off, where predicting no shift gives 0.166, though the three came out in the measured order. From the stack with no layer, which wasn't the check's zero, they were 0.05 V off. The measured values were interpolated or scaled from other doses, and the other elements and quantities are unchecked at this one. No measured shift was compared for Nd. Measured with Sc alone, in other stacks: −0.05 V for a whole film of its oxide, with fixed charge taken out (Adachi et al., ECS Transactions 11(4), 157, 2007).", "limits": "There is no silicon channel, gate metal or fixed charge, and the layer was put at the interface by hand. The potentials have no explicit long-range electrostatics. PET-MAD's energies favour large dipoles more than r²SCAN's do, so it probably exaggerates differences between layers. The slab's free faces can set its gap. The melt's height is fixed by an assumed volume for each oxide, which the added thickness mostly repeats.", "note": "This is one small glass. Its step scatters from glass to glass by 0.6 to 1.2 V, depending on the layer, so only the mean of many is a prediction. A state's shares are as our DFT code divides it among the atoms, and another division would give other shares.", "caution": "Some of these results are doubtful; see the notes after them.", "zero_of_the_shifts": "The blank only adds HfO₂ to HfO₂, which should shift nothing, yet its vacuum step lies 0.21 ± 0.05 V from that of the stack with no layer, for an unknown cause. So the zero of these shifts is unsure by about that much, and those from the blank were mostly more negative than the measured ones.", "threshold_shift_of_all_cells_V": {"mean": -0.239, "standard_error": 0.07, "cells": 127, "mean_from_the_stack_with_no_layer": -0.028}, "r2SCAN": {"vacuum_step_hafnia_less_silica_eV": -1.149, "slab_gap_eV": 4.183, "highest_filled_state_shares": {"O": 0.95, "Si": 0.0, "Hf": 0.05, "Nd": 0.0, "Sc": 0.0}, "lowest_empty_state_shares": {"O": 0.41, "Si": 0.02, "Hf": 0.04, "Nd": 0.52, "Sc": 0.02}, "threshold_shift_V": -0.164, "largest_force_left_eV_per_angstrom": 0.083, "dopants": {"Nd": {"effective_coordination_number": 4.21, "oxygen_bond_angstrom": 2.328, "share_of_its_oxygens_on_Si": 0.6, "share_of_its_oxygens_on_Hf": 0.4}, "Sc": {"effective_coordination_number": 4.48, "oxygen_bond_angstrom": 2.034, "share_of_its_oxygens_on_Si": 0.62, "share_of_its_oxygens_on_Hf": 0.5}}, "Si_O_Si_bridges": 43, "oxygens_on_one_Si": 10, "O_O_bonds": 0}, "structure_from_the_learned_potentials": {"cell_angstrom": [10.5, 10.5, 28.0], "elements": "O Si O Si O O O Si Si Si Si O O O O O O O Si O O O O O O O O Si Si O O O Si Si Si Si O O O O O Si O Si Si O O Si O O O Si Si Si O O Si O O O O O O O O O O Si Si O O Si O O O O Hf O Hf O Hf O O O O O O O Hf O O O O Hf O Hf Hf Hf Hf Hf O O O O O O O O Hf Hf O O O O O O O O Hf Hf O O Hf O Hf O O Hf O Hf O Hf O O Hf O Hf O Hf Hf O Hf O O Nd O O O O O Sc O Nd Sc", "tags": "1110001101110111100011001101110100101100111100011110000000010000010000011221121111111212211212212211222212111121112221121222222221121121221211221111111111", "positions_angstrom": [[2.342, 7.413, 17.403], [3.772, 2.076, 12.341], [6.882, 2.549, 10.284], [8.991, 2.382, 6.576], [5.299, 9.043, 7.476], [9.316, 6.219, 5.49], [2.169, 2.921, 15.492], [9.457, 1.547, 11.338], [4.609, 7.704, 8.058], [0.2, 6.198, 13.469], [6.857, 2.727, 11.927], [1.74, 10.27, 10.218], [9.418, 9.768, 7.838], [3.391, 0.827, 13.3], [6.922, 5.64, 9.866], [1.491, 7.061, 14.016], [4.263, 5.132, 9.884], [3.86, 3.095, 8.364], [1.38, 1.75, 6.935], [6.755, 5.609, 5.483], [2.983, 3.386, 12.847], [4.872, 7.592, 9.642], [10.026, 8.776, 5.489], [5.055, 3.831, 6.224], [5.41, 2.177, 12.375], [8.88, 0.982, 9.947], [8.08, 2.36, 7.93], [5.437, 6.204, 10.355], [0.346, 4.458, 10.689], [1.485, 8.882, 12.333], [10.437, 7.407, 7.688], [7.208, 4.126, 12.582], [5.292, 5.45, 6.156], [2.692, 6.386, 6.507], [2.682, 0.912, 9.628], [8.342, 5.941, 9.116], [5.588, 6.511, 11.909], [9.64, 5.313, 9.956], [0.071, 2.704, 6.849], [8.96, 0.892, 5.872], [1.737, 4.326, 9.846], [2.087, 8.539, 13.799], [0.287, 5.167, 14.742], [0.666, 9.588, 11.145], [9.948, 10.167, 6.34], [8.339, 5.241, 7.675], [8.464, 3.611, 5.657], [7.552, 1.538, 9.199], [10.285, 8.64, 10.153], [3.701, 8.433, 13.955], [5.127, 1.02, 16.839], [4.161, 2.634, 6.842], [5.199, 0.071, 7.99], [8.218, 5.172, 6.056], [0.951, 0.298, 6.337], [2.693, 2.35, 6.17], [10.4, 7.28, 6.057], [2.547, 5.174, 7.6], [3.906, 0.121, 8.969], [0.622, 5.143, 12.197], [8.208, 7.57, 8.957], [5.4, 6.366, 7.523], [3.919, 6.022, 5.473], [6.625, 0.3, 8.698], [1.715, 1.569, 8.499], [3.248, 1.847, 10.799], [4.995, 1.237, 6.864], [9.597, 8.398, 8.688], [3.162, 4.442, 8.928], [3.12, 7.67, 7.401], [1.366, 6.71, 5.656], [4.876, 8.253, 15.078], [7.925, 2.45, 18.623], [1.696, 9.614, 22.523], [1.697, 6.116, 22.527], [8.134, 6.819, 16.349], [3.917, 4.226, 18.419], [1.694, 2.613, 22.523], [6.342, 9.831, 16.907], [7.66, 0.992, 16.39], [3.818, 0.81, 18.419], [9.344, 6.948, 13.17], [6.255, 9.153, 14.953], [4.854, 6.05, 18.726], [10.413, 7.942, 16.79], [4.101, 4.366, 20.513], [10.319, 2.927, 11.122], [9.351, 4.372, 20.512], [2.847, 7.864, 22.098], [2.812, 9.536, 18.759], [2.729, 2.541, 18.68], [9.354, 7.864, 20.514], [2.238, 4.741, 17.492], [2.843, 0.864, 22.096], [6.622, 0.866, 20.71], [0.818, 6.015, 16.809], [0.261, 9.614, 20.993], [5.512, 6.116, 20.998], [4.164, 8.006, 18.346], [8.781, 7.592, 18.08], [9.348, 0.87, 20.51], [1.376, 4.366, 20.709], [9.387, 9.618, 22.461], [9.385, 2.618, 22.463], [7.725, 5.908, 18.722], [9.389, 6.116, 22.469], [1.445, 9.553, 14.948], [0.119, 9.786, 18.806], [1.4, 9.306, 17.306], [8.978, 4.263, 18.401], [6.626, 4.367, 20.707], [10.242, 0.225, 11.915], [10.324, 6.093, 18.634], [5.311, 9.814, 18.84], [4.097, 0.865, 20.513], [6.948, 6.115, 22.526], [4.138, 9.617, 22.471], [2.332, 0.705, 16.939], [6.487, 2.575, 17.204], [8.093, 0.866, 22.095], [8.109, 9.564, 18.025], [4.138, 6.113, 22.466], [8.097, 7.865, 22.097], [1.381, 7.865, 20.707], [2.844, 4.363, 22.097], [6.945, 2.618, 22.524], [6.628, 7.864, 20.709], [5.508, 2.617, 20.997], [6.947, 9.614, 22.524], [9.183, 0.805, 18.328], [10.344, 1.026, 16.682], [5.509, 9.614, 20.998], [0.446, 1.747, 14.011], [6.178, 7.866, 17.648], [0.258, 2.616, 20.994], [10.451, 2.546, 18.907], [8.095, 4.366, 22.097], [1.372, 0.865, 20.706], [1.272, 2.699, 17.285], [0.26, 6.117, 20.997], [5.263, 2.591, 18.884], [6.432, 5.922, 17.018], [4.103, 7.871, 20.516], [4.135, 2.615, 22.465], [9.36, 0.461, 14.653], [5.382, 6.699, 15.263], [10.341, 4.151, 16.946], [7.636, 4.191, 16.754], [5.146, 4.17, 16.84], [4.263, 8.948, 16.446], [1.306, 3.571, 13.812], [8.198, 1.741, 12.402], [7.139, 6.177, 13.446], [2.291, 0.999, 14.863]]}, "structure_after_r2SCAN": {"cell_angstrom": [10.5, 10.5, 28.0], "elements": "O Si O Si O O O Si Si Si Si O O O O O O O Si O O O O O O O O Si Si O O O Si Si Si Si O O O O O Si O Si Si O O Si O O O Si Si Si O O Si O O O O O O O O O O Si Si O O Si O O O O Hf O Hf O Hf O O O O O O O Hf O O O O Hf O Hf Hf Hf Hf Hf O O O O O O O O Hf Hf O O O O O O O O Hf Hf O O Hf O Hf O O Hf O Hf O Hf O O Hf O Hf O Hf Hf O Hf O O Nd O O O O O Sc O Nd Sc", "tags": "1110001101110111100011001101110100101100111100011110000000010000010000011221121111111212211212212211222212111121112221121222222221121121221211221111111111", "positions_angstrom": [[1.952, 6.97, 17.057], [3.769, 2.012, 12.323], [6.879, 2.523, 10.287], [8.991, 2.382, 6.576], [5.299, 9.043, 7.476], [9.316, 6.219, 5.49], [1.994, 2.554, 15.382], [9.444, 1.447, 11.305], [4.609, 7.704, 8.058], [0.051, 5.959, 13.331], [6.846, 2.674, 11.925], [1.734, 10.348, 10.309], [9.418, 9.768, 7.838], [3.337, 0.704, 13.17], [6.918, 5.642, 9.865], [1.366, 6.738, 13.891], [4.248, 5.145, 9.883], [3.86, 3.095, 8.364], [1.38, 1.75, 6.935], [6.755, 5.609, 5.483], [2.967, 3.299, 12.85], [4.88, 7.592, 9.639], [10.026, 8.776, 5.489], [5.055, 3.831, 6.224], [5.416, 2.109, 12.414], [8.852, 0.912, 9.916], [8.08, 2.36, 7.93], [5.435, 6.207, 10.37], [0.317, 4.342, 10.594], [1.37, 8.609, 12.167], [10.437, 7.407, 7.688], [7.254, 4.037, 12.599], [5.292, 5.45, 6.156], [2.692, 6.386, 6.507], [2.694, 0.929, 9.628], [8.342, 5.941, 9.116], [5.562, 6.483, 11.923], [9.632, 5.242, 9.9], [0.071, 2.704, 6.849], [8.96, 0.892, 5.872], [1.725, 4.252, 9.796], [1.915, 8.212, 13.616], [0.035, 4.883, 14.566], [0.65, 9.526, 11.094], [9.948, 10.167, 6.34], [8.339, 5.241, 7.675], [8.464, 3.611, 5.657], [7.548, 1.53, 9.187], [10.32, 8.588, 10.096], [3.521, 8.111, 13.619], [4.717, 0.498, 16.502], [4.161, 2.634, 6.842], [5.199, 0.071, 7.99], [8.218, 5.172, 6.056], [0.951, 0.298, 6.337], [2.693, 2.35, 6.17], [10.4, 7.28, 6.057], [2.547, 5.174, 7.6], [3.906, 0.121, 8.969], [0.567, 4.971, 12.096], [8.208, 7.57, 8.957], [5.4, 6.366, 7.523], [3.919, 6.022, 5.473], [6.625, 0.3, 8.698], [1.715, 1.569, 8.499], [3.307, 1.883, 10.754], [4.995, 1.237, 6.864], [9.597, 8.398, 8.688], [3.162, 4.442, 8.928], [3.12, 7.67, 7.401], [1.366, 6.71, 5.656], [4.612, 7.74, 14.755], [7.48, 1.936, 18.29], [1.227, 9.102, 22.202], [1.228, 5.604, 22.207], [7.719, 6.272, 15.963], [3.488, 3.722, 18.116], [1.225, 2.101, 22.203], [5.977, 9.332, 16.589], [7.278, 0.504, 16.029], [3.415, 0.326, 18.111], [9.256, 6.799, 13.032], [6.034, 8.561, 14.664], [4.424, 5.553, 18.392], [9.979, 7.482, 16.534], [3.632, 3.854, 20.193], [10.312, 2.801, 11.034], [8.881, 3.86, 20.192], [2.378, 7.353, 21.778], [2.416, 9.04, 18.422], [2.307, 2.051, 18.428], [8.885, 7.352, 20.193], [1.776, 4.302, 17.347], [2.374, 0.352, 21.775], [6.152, 0.355, 20.39], [0.419, 5.584, 16.592], [-0.208, 9.102, 20.673], [5.042, 5.604, 20.677], [3.773, 7.514, 18.017], [8.292, 7.081, 17.746], [8.878, 0.358, 20.19], [0.907, 3.854, 20.388], [8.918, 9.106, 22.141], [8.916, 2.106, 22.143], [7.278, 5.377, 18.376], [8.92, 5.604, 22.149], [1.234, 9.216, 14.722], [-0.294, 9.338, 18.504], [0.982, 8.859, 17.009], [8.548, 3.751, 18.068], [6.156, 3.855, 20.387], [10.138, 0.065, 11.875], [9.844, 5.604, 18.352], [4.9, 9.304, 18.51], [3.628, 0.353, 20.193], [6.479, 5.603, 22.206], [3.669, 9.105, 22.151], [1.916, 0.268, 16.688], [6.058, 2.065, 16.863], [7.623, 0.354, 21.775], [7.704, 9.082, 17.72], [3.669, 5.601, 22.146], [7.628, 7.353, 21.777], [0.912, 7.353, 20.387], [2.374, 3.851, 21.777], [6.476, 2.106, 22.204], [6.159, 7.352, 20.389], [5.038, 2.105, 20.677], [6.478, 9.102, 22.203], [8.765, 0.313, 18.031], [9.961, 0.586, 16.405], [5.04, 9.103, 20.678], [0.324, 1.546, 13.817], [5.855, 7.346, 17.36], [-0.211, 2.104, 20.674], [9.999, 2.059, 18.601], [7.626, 3.854, 21.776], [0.903, 0.353, 20.386], [0.864, 2.24, 17.039], [-0.209, 5.605, 20.677], [4.833, 2.067, 18.554], [5.991, 5.373, 16.7], [3.634, 7.359, 20.196], [3.666, 2.103, 22.145], [9.068, 0.313, 14.368], [5.028, 6.174, 14.961], [9.928, 3.668, 16.628], [7.219, 3.671, 16.419], [4.718, 3.656, 16.535], [3.971, 8.419, 16.116], [1.229, 3.343, 13.713], [8.17, 1.634, 12.367], [7.11, 6.084, 13.474], [2.101, 0.674, 14.648]]}, "notes_on_the_results": {"known_limit": "Where our DFT code holds a lanthanide's 4f shell in the core, it uses pslibrary's PAW files with an added f projector. That projector was set by agreement with VASP, so a repeat in VASP isn't wholly independent. "}, "run_times": ["melt and quench of 2 cells with the learned potential PET-MAD, 64 runs (154 atoms): 2,997 to 4,966 s each on 4 vCPUs (AMD EPYC, Intel Xeon).", "r²SCAN relaxation in our DFT code, 128 runs (154 atoms): 98 to 805 s each on 16 vCPUs (AMD EPYC, Intel Xeon).", "HSE06 single point in our DFT code, 4 runs (154 atoms): 372 to 585 s each on 16 vCPUs (AMD EPYC)."]}